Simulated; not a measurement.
{"formula": "HfZrFe10", "space_group": "Pmmm", "property": "electric field gradients and quadrupole couplings", "method": {"name": "r²SCAN", "program": "dft", "known_error": "In our tests on 74 crystals, none a known magnet or with a U, 83 quadrupole couplings lay typically 10% from the measured ones, but small ones can be far off, and in four salts with nearly degenerate d orbitals Fe's Mössbauer splittings were mostly 1.6 to 3 times too large."}, "notes": ["The gradients are for atoms at rest. Vzz is the tensor's principal value of largest size. A coupling is the size of eQVzz/h, for the isotope's tabulated quadrupole moment Q (Stone, IAEA, INDC(NDS)-0833, 2021). A site's number counts its element's sites in the structure's order.", "Spin–orbit coupling is left out, which can move the gradients at and beside Hf. In our tests it moved some heavy elements' by next to nothing, and Bi's in Bi₂Se₃ by over half.", "The gradients are those of the magnetic state, whose order, uneven filling of the orbitals or slight distortion can give a site a gradient or an asymmetry that the structure's symmetry forbids. Where it makes a site's atoms differ, the largest is given. An NQR line leaves out the hyperfine field of that order, which would split it.", "The remaining notes are on the crystal's structure and ground state.", "r²SCAN puts the magnetic metals Cr, Fe and Co too low in energy beside many of their compounds, so one that has been made can seem unstable, most of all where that element is among its competing phases.", "r²SCAN can give a metal moments that are too large, or that the real one lacks, and can choose the wrong order."], "values": {"sites": {"Hf": {"Vzz_1e21_V_per_m2": 25.7, "asymmetry": 0.01, "Vzz_axis": "along a", "isotope": "177Hf", "quadrupole_coupling_size_MHz": 2093, "highest_NQR_line_MHz": 449}, "Zr": {"Vzz_1e21_V_per_m2": 10.0, "asymmetry": 0.01, "isotope": "91Zr", "quadrupole_coupling_size_MHz": 42.8, "highest_NQR_line_MHz": 12.8}, "Fe1": {"Vzz_1e21_V_per_m2": 7.09, "asymmetry": 0.71}, "Fe2": {"Vzz_1e21_V_per_m2": 6.98, "asymmetry": 0.7}, "Fe3": {"Vzz_1e21_V_per_m2": -6.92, "asymmetry": 0.0}, "Fe4": {"Vzz_1e21_V_per_m2": -6.87, "asymmetry": 0.0}, "Fe5": {"Vzz_1e21_V_per_m2": 7.03, "asymmetry": 0.71}}}, "structure": {"cell": {"a": 3.981, "b": 4.893, "c": 8.479}, "sites": [["Hf", "1a", 0, 0, 0], ["Zr", "1g", 0, 0.5, 0.5], ["Fe", "1d", 0.5, 0, 0.5], ["Fe", "1f", 0.5, 0.5, 0], ["Fe", "2q", 0, 0, 0.332], ["Fe", "2r", 0, 0.5, 0.1654], ["Fe", "4v", 0.5, 0.2491, 0.2483]], "relaxed_in": "r²SCAN", "starting_structure": "a calculated one from the Alexandria database"}, "ground_state": {"method": "r²SCAN", "program": "dft", "energy_above_hull_meV_per_atom": 101, "magnetic_order": "ferrimagnetic"}, "notes_on_the_results": {"notes": ["At Zr, Fe1, Fe2, Fe3, Fe4 and Fe5, a coarser mesh of k-points may change the gradient by up to a quarter, or by 0.04 × 10²¹ V/m² where it is small."]}, "run_times": {"this_property": ["r²SCAN single point with electric field gradients, 2 runs (12 atoms, spin-polarised): 68 s (504 k-points) and 2.7 min (1,188 k-points) on 16 vCPUs (Intel Xeon)."]}}